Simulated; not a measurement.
{"formula": "Tl3AsBr6", "space_group": "P2_1/c", "property": "Bader charges", "method": {"name": "r²SCAN+rVV10, with Bader's analysis of the density", "program": "our DFT code", "known_error": "In our tests on over 100 crystals, our DFT code's and VASP's mean charges of an element differed by 0.01 e in the median, and by about 0.3 e at most, in perchlorates, where our DFT code's match a calculation with all the electrons."}, "notes": ["A Bader charge is not an oxidation state: in a salt it's usually smaller, and in an alloy it also counts how the atoms share the space.", "Our own script averages the atoms' charges, and gives any maximum of the density on a bond between two like atoms of a non-metal or metalloid to those atoms.", "The values leave out spin–orbit coupling.", "The remaining notes are on the crystal's structure and ground state.", "Without spin–orbit coupling, the gap in r²SCAN+rVV10 of a halide of Tl or Pb is typically about 10% too narrow.", "With spin–orbit coupling a gap in r²SCAN+rVV10 is usually too narrow, so it needn't be nearer the real one than the gap without."], "values": {"mean_charges_e": {"Tl": 0.7, "As": 1.06, "Br": -0.52}, "mean_basin_volumes_Å3": {"Tl": 31.1, "As": 15.9, "Br": 36.1}}, "structure": {"cell": {"a": 7.141, "b": 8.446, "c": 12.537, "beta": 120.37}, "sites": [["Tl", "2a", 0, 0, 0], ["Tl", "4e", 0.1949, 0.0963, 0.7514], ["As", "2d", 0.5, 0, 0.5], ["Br", "4e", 0.1438, 0.1545, 0.4571], ["Br", "4e", 0.293, 0.7231, 0.433], ["Br", "4e", 0.4068, 0.0529, 0.2698]], "relaxed_in": "r²SCAN+rVV10", "starting_structure": "a calculated one from the Alexandria database"}, "ground_state": {"method": "r²SCAN+rVV10", "program": "our DFT code", "energy_above_hull_meV_per_atom": 26, "magnetic_order": "none"}, "notes_on_the_results": {"notes": ["The remaining notes are on the crystal's structure and ground state.", "The crystal lies 26 meV per atom above another structure of this formula, one built by analogy with a form of Tl₃BiCl₆, in space group P4_2/m."]}, "run_times": {"this_property": ["Our DFT code, r²SCAN+rVV10 single point with Bader charges (20 atoms, 72 k-points): 10 s on 16 vCPUs (AMD EPYC)."]}}